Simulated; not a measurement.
{"formula": "Bi2MgO5", "space_group": "Cmcm", "property": "lattice thermal conductivity", "of": {"temperature_K": 300}, "method": {"name": "harmonic phonons by finite displacements in r²SCAN", "program": "Our DFT code for the forces and phonopy 4.13 for the interpolation, with our own scripts for the force constants and sums", "known_error": "In our tests of r²SCAN, 11 of 136 crystals with a measured structure had an imaginary mode, and in 7 crystals whose lowest mode was at 20i to 73i cm⁻¹, VASP's lay within 9 cm⁻¹ of it."}, "notes": ["The electrons are smeared by 0.15 eV, which weakens any anomaly that comes from the Fermi surface.", "In a metal an imaginary mode can depend on the functional: in our test on a compound without moments, one of about 70i cm⁻¹ in r²SCAN was a real 75 in PBEsol.", "The k-points can move a metal's low modes far: in our tests a denser mesh raised one by half in one metal, and made a large imaginary one real in another.", "Wavevectors q are in the reciprocal axes of the conventional cell.", "The vibrations are calculated without spin–orbit coupling, which can shift them with such heavy atoms."], "caution": "Some of these results are doubtful; see the notes after them.", "structure": {"cell": {"a": 4.254, "b": 10.679, "c": 10.881}, "sites": [["Bi", "8f", 0, 0.1384, 0.0722], ["Mg", "4c", 0, 0.8128, 0.25], ["O", "4c", 0, 0.2434, 0.25], ["O", "8f", 0, 0.0559, 0.6143], ["O", "8f", 0, 0.3127, 0.5823]], "relaxed_in": "r²SCAN", "starting_structure": "a calculated one from the Alexandria database"}, "values": {"conductivity_W_per_m_K": null}, "ground_state": {"method": "r²SCAN", "program": "our DFT code", "energy_above_hull_meV_per_atom": 135, "magnetic_order": "none"}, "notes_on_the_results": {"notes": ["No conductivity was calculated, since the Boltzmann equation needs every phonon to be real.", "The imaginary modes weren't calculated again with more k-points, although too few can make one where the bands are steep.", "There are imaginary modes at 2 of the 6 wavevectors that were calculated. The lowest calculated mode is 510i cm⁻¹ at q = (1/2, 1/2, 0). It has 100% of its kinetic energy on O. O moves furthest. So the crystal, as calculated, would distort at 0 K.", "The remaining notes are on the crystal's structure and ground state.", "Another structure of this formula, one from the Materials Project in space group Pbca, lies 101 meV per atom below the crystal.", "By the formula's charges, its Bi has a partly filled s shell, so in the real crystal those ions may split into two valences and open a gap. In our tests BaBiO₃, SrBiO₃ and BiO₂ were metals with one Bi site, but had gaps in lower forms with two."]}, "run_times": {"this_property": ["Our DFT code, r²SCAN single point (16 atoms, 192 k-points): 23 s on 4 vCPUs (AMD EPYC).", "Our DFT code, r²SCAN single point, 65 runs: from 15 s (16 atoms, 192 k-points) to 75 s (32 atoms, 96 k-points) on 16 vCPUs, summing to 41 min.", "phonopy, phonon spectrum and thermal properties from given force constants (16 atoms): 3 s on 4 vCPUs (Intel Xeon).", "phonopy, phonon density of states from given force constants (16 atoms): 2 s on 4 vCPUs (Intel Xeon).", "Together these used 11 vCPU-hours."]}}